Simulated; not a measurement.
{"material": "amorphous SiO₂/largely crystalline HfO₂ with an oxide layer of 50% Dy and 50% Y", "family": "dipole layers between amorphous silica and largely crystalline hafnia", "design": {"dopant": "Dy", "codopant": "Y", "share": 50}, "added_cations_1e14_per_cm2": {"Dy": 3.63, "Y": 3.63}, "method": "Learned potentials made this structure. NEP89 quenched the two films, and PET-MAD relaxed them, and then, with every mass set to 25 u, melted the middle of the stack at 5000 K, held it at 3200 K for 4.5 ps, cooled it to 1400 K in 9 ps and then to 100 K, and relaxed it. r²SCAN in our DFT code at 500 eV (PAW, Γ point, dipole correction) then relaxed it for up to 12 steps, towards 0.12 eV/Å. Atoms tagged 0 stayed where the potentials put them, and those tagged 2 moved as one body. The undoped stacks' and crystalline oxides' values were calculated beforehand in our DFT code, with the same PAW files. A threshold shift is the vacuum step of a blank, which is the same stack with a layer of HfO₂, less this stack's. The learned potential is poor for open 4f shells, so it melted Y in place of Dy, and only the DFT relaxation tells the two apart. There Dy is trivalent, with its 4f electrons held in the core, so their levels are left out of the gap.", "check_against_measurements": "This method missed its check: for six elements, differences between mean shifts were 0.32 V off, where 0.25 was allowed and predicting no change gives 0.44. That supports a large change's direction, and not its size. The other quantities are unchecked. Measured with Dy alone, in other stacks: about −0.25 V from a 1 nm cap, of which an unknown share reached the interface (Van Elshocht et al., Journal of Vacuum Science and Technology B 27, 209, 2009). Measured with Y alone, in other stacks: −0.14 V for 0.1 nm of its oxide, and −0.22 V for 0.7 nm (Zheng et al., IEEE Transactions on Electron Devices, 2022).", "limits": "There is no silicon channel, gate metal or fixed charge, and the layer was put at the interface by hand. The potentials have no explicit long-range electrostatics. PET-MAD's energies favour large dipoles more than r²SCAN's do, so it probably exaggerates differences between layers. The slab's free faces can set its gap. The melt's height is fixed by an assumed volume for each oxide, which the added thickness mostly repeats.", "note": "This is one small glass. Its step scatters from glass to glass by 0.6 to 1.2 V, depending on the layer, so only the mean of many is a prediction. A state's shares are as our DFT code divides it among the atoms, and another division would give other shares.", "caution": "Some of these results are doubtful; see the notes after them.", "zero_of_the_shifts": "The blank only adds HfO₂ to HfO₂, which should shift nothing, yet its vacuum step lies 0.26 ± 0.05 V from that of the stack with no layer, for an unknown cause. So the zero of these shifts is unsure by about that much, and those from the blank were mostly more negative than the measured ones.", "threshold_shift_of_all_cells_V": {"mean": -0.301, "standard_error": 0.07, "cells": 128, "mean_from_the_stack_with_no_layer": -0.036}, "r2SCAN": {"vacuum_step_hafnia_less_silica_eV": -1.761, "slab_gap_eV": 4.364, "highest_filled_state_shares": {"Si": 0.0, "O": 0.95, "Hf": 0.05, "Y": 0.0, "Dy": 0.0}, "lowest_empty_state_shares": {"Si": 0.01, "O": 0.45, "Hf": 0.43, "Y": 0.03, "Dy": 0.09}, "threshold_shift_V": 0.068, "largest_force_left_eV_per_angstrom": 0.537, "dopants": {"Dy": {"effective_coordination_number": 5.2, "oxygen_bond_angstrom": 2.262, "share_of_its_oxygens_on_Si": 0.39, "share_of_its_oxygens_on_Hf": 0.67}, "Y": {"effective_coordination_number": 5.19, "oxygen_bond_angstrom": 2.283, "share_of_its_oxygens_on_Si": 0.41, "share_of_its_oxygens_on_Hf": 0.65}}, "Si_O_Si_bridges": 41, "oxygens_on_one_Si": 14, "O_O_bonds": 0}, "structure_from_the_learned_potentials": {"cell_angstrom": [10.5, 10.5, 29.0], "elements": "Si O O O O O Si O O O O O Si Si O Si O O O Si O O O Si O Si Si Si O O Si Si O Si Si Si O O O Si Si O Si O O Si O O O O O Si O Si O O O O Si O Si O Si O O O O O O O O O O O O O O O Hf Hf O O O O O Hf Hf Hf Hf O O O O O O O Hf O Hf Hf O Hf O Hf Hf O O O O O Hf O O O O O O Hf O O O Hf O O Hf Hf O Hf O O Hf O Hf Hf O Hf O O O O O O Hf Hf Y Dy O O Y O O O Y Dy Y Dy O O Dy O O O O O", "tags": "11011111001111111000010010000111011000100000100000101010101000101110011111122212122121211121221121222221222111211212211212111112221221221112221111111111111111111111", "positions_angstrom": [[10.378, 2.882, 11.148], [2.839, 6.306, 12.794], [5.498, 1.942, 7.613], [6.992, 7.59, 11.613], [9.638, 2.344, 12.498], [4.452, 7.703, 11.137], [1.961, 6.173, 9.078], [6.14, 8.27, 14.066], [8.62, 5.064, 6.514], [3.021, 6.167, 7.82], [3.833, 2.67, 12.259], [10.072, 6.696, 10.955], [5.857, 8.513, 10.844], [8.245, 2.454, 13.355], [8.723, 7.82, 13.615], [2.53, 6.208, 14.402], [0.663, 5.188, 9.044], [2.45, 4.68, 5.611], [6.457, 4.384, 7.842], [3.416, 8.642, 6.075], [3.221, 0.674, 7.253], [8.461, 5.838, 8.963], [1.993, 8.897, 6.871], [6.089, 3.212, 6.791], [2.382, 4.642, 14.834], [8.752, 9.887, 7.136], [2.376, 6.126, 6.305], [6.188, 8.374, 7.626], [5.011, 3.895, 5.788], [3.637, 1.856, 9.735], [3.874, 6.263, 11.529], [2.808, 2.139, 11.103], [9.232, 0.253, 5.836], [9.771, 5.538, 9.889], [2.076, 0.33, 13.1], [0.744, 7.982, 7.397], [3.233, 3.182, 7.606], [9.786, 8.64, 7.308], [1.209, 7.637, 8.937], [7.53, 5.58, 7.63], [8.826, 3.444, 6.415], [0.48, 1.343, 7.454], [0.002, 1.269, 5.894], [3.533, 9.895, 5.044], [2.892, 5.806, 10.338], [3.462, 3.5, 6.007], [7.404, 2.807, 5.944], [4.726, 8.61, 7.008], [8.807, 0.345, 8.455], [3.287, 2.171, 5.1], [7.056, 5.802, 13.626], [3.953, 1.818, 8.155], [1.502, 3.142, 11.212], [2.821, 0.724, 5.647], [5.106, 5.224, 11.857], [9.991, 2.781, 5.487], [5.793, 9.948, 11.524], [9.069, 2.975, 7.957], [7.234, 7.424, 13.212], [6.768, 6.92, 7.208], [9.789, 1.638, 8.514], [0.836, 6.633, 6.467], [6.088, 4.611, 12.997], [7.237, 9.408, 6.962], [2.214, 0.689, 11.534], [10.262, 1.732, 10.025], [9.524, 4.173, 10.742], [3.229, 7.18, 5.394], [1.272, 0.677, 5.133], [3.386, 10.028, 13.644], [7.097, 3.386, 12.597], [6.136, 8.519, 9.242], [6.274, 1.945, 19.769], [8.832, 5.527, 20.283], [1.794, 0.354, 18.142], [10.117, 5.357, 23.906], [2.06, 5.363, 23.946], [7.628, 3.614, 22.138], [2.317, 2.128, 18.744], [0.912, 0.107, 23.526], [1.507, 7.956, 17.136], [10.154, 3.606, 21.949], [2.061, 8.856, 23.946], [4.766, 10.434, 18.636], [4.861, 5.369, 23.888], [2.855, 9.082, 18.445], [3.492, 8.861, 22.411], [10.335, 3.871, 19.764], [4.944, 3.502, 19.8], [7.686, 0.071, 18.611], [4.863, 1.868, 23.889], [1.19, 8.817, 19.673], [10.154, 7.108, 21.95], [4.903, 7.113, 21.929], [3.547, 7.202, 15.15], [3.729, 5.196, 20.286], [8.745, 5.364, 22.434], [9.47, 5.47, 15.882], [8.744, 1.864, 22.433], [0.912, 7.109, 23.528], [7.63, 7.116, 22.138], [6.153, 0.117, 23.521], [4.862, 8.866, 23.885], [5.102, 1.08, 16.885], [0.913, 3.608, 23.528], [2.374, 0.109, 22.128], [4.902, 3.612, 21.933], [6.892, 6.504, 16.967], [6.684, 2.407, 16.866], [4.096, 7.445, 18.018], [6.154, 3.615, 23.521], [0.923, 5.494, 19.895], [6.104, 5.234, 19.328], [7.302, 5.366, 23.95], [0.877, 2.108, 20.086], [2.376, 3.612, 22.131], [10.117, 8.865, 23.905], [7.62, 6.52, 18.914], [8.868, 3.96, 18.082], [2.064, 1.858, 23.946], [9.831, 9.097, 15.827], [6.154, 7.116, 23.518], [6.461, 8.049, 19.56], [3.711, 9.729, 16.528], [4.693, 6.896, 19.818], [10.26, 7.289, 16.38], [9.479, 1.512, 17.194], [3.493, 1.861, 22.414], [7.304, 1.868, 23.956], [7.626, 0.118, 22.139], [7.942, 2.14, 18.48], [7.302, 8.868, 23.952], [3.492, 5.364, 22.413], [6.206, 10.272, 19.904], [2.373, 7.111, 22.126], [8.744, 8.867, 22.432], [9.067, 8.781, 20.374], [4.527, 1.624, 15.06], [8.921, 2.038, 20.24], [4.901, 0.114, 21.932], [10.122, 1.858, 23.902], [10.152, 0.105, 21.947], [0.031, 7.252, 19.965], [3.47, 3.015, 14.171], [7.33, 4.65, 15.875], [10.279, 0.106, 19.687], [6.315, 10.146, 15.994], [9.447, 7.169, 18.201], [5.308, 8.043, 16.232], [3.56, 2.112, 20.34], [3.747, 8.667, 20.284], [0.895, 9.746, 13.352], [10.324, 3.494, 16.317], [0.041, 7.815, 12.64], [5.581, 10.428, 13.581], [2.085, 9.079, 15.301], [7.656, 0.985, 13.743], [1.142, 3.564, 17.978], [8.427, 0.209, 15.797], [5.272, 4.182, 14.337], [1.9, 1.68, 14.044], [4.164, 2.739, 17.934], [1.072, 7.019, 14.532], [8.639, 3.12, 14.793]]}, "structure_after_r2SCAN": {"cell_angstrom": [10.5, 10.5, 29.0], "elements": "Si O O O O O Si O O O O O Si Si O Si O O O Si O O O Si O Si Si Si O O Si Si O Si Si Si O O O Si Si O Si O O Si O O O O O Si O Si O O O O Si O Si O Si O O O O O O O O O O O O O O O Hf Hf O O O O O Hf Hf Hf Hf O O O O O O O Hf O Hf Hf O Hf O Hf Hf O O O O O Hf O O O O O O Hf O O O Hf O O Hf Hf O Hf O O Hf O Hf Hf O Hf O O O O O O Hf Hf Y Dy O O Y O O O Y Dy Y Dy O O Dy O O O O O", "tags": "11011111001111111000010010000111011000100000100000101010101000101110011111122212122121211121221121222221222111211212211212111112221221221112221111111111111111111111", "positions_angstrom": [[10.463, 2.884, 11.148], [3.171, 5.742, 12.713], [5.498, 1.942, 7.613], [7.094, 7.634, 11.42], [9.81, 2.295, 12.518], [4.521, 7.496, 11.116], [1.965, 6.158, 9.078], [5.928, 8.057, 13.768], [8.62, 5.064, 6.514], [3.021, 6.167, 7.82], [3.886, 2.38, 12.307], [10.037, 6.712, 11.031], [5.818, 8.451, 10.786], [8.36, 2.295, 13.307], [8.524, 8.085, 13.61], [2.752, 5.869, 14.245], [0.64, 5.21, 9.082], [2.45, 4.68, 5.611], [6.457, 4.384, 7.842], [3.416, 8.642, 6.075], [3.221, 0.674, 7.253], [8.457, 5.81, 8.983], [1.993, 8.897, 6.871], [6.089, 3.212, 6.791], [2.521, 4.38, 14.859], [8.752, 9.887, 7.136], [2.376, 6.126, 6.305], [6.188, 8.374, 7.626], [5.011, 3.895, 5.788], [3.593, 1.752, 9.734], [4.054, 5.989, 11.391], [2.807, 2.016, 11.132], [9.232, 0.253, 5.836], [9.759, 5.553, 9.941], [1.966, 0.344, 13.231], [0.744, 7.982, 7.397], [3.233, 3.182, 7.606], [9.786, 8.64, 7.308], [1.224, 7.629, 8.935], [7.53, 5.58, 7.63], [8.826, 3.444, 6.415], [0.48, 1.343, 7.454], [0.002, 1.269, 5.894], [3.533, 9.895, 5.044], [2.941, 5.691, 10.269], [3.462, 3.5, 6.007], [7.404, 2.807, 5.944], [4.726, 8.61, 7.008], [8.807, 0.345, 8.455], [3.287, 2.171, 5.1], [7.214, 5.767, 13.331], [3.953, 1.818, 8.155], [1.589, 3.127, 11.209], [2.821, 0.724, 5.647], [5.346, 4.991, 11.574], [9.991, 2.781, 5.487], [5.644, 9.882, 11.44], [9.069, 2.975, 7.957], [7.179, 7.384, 13.013], [6.768, 6.92, 7.208], [9.789, 1.638, 8.514], [0.836, 6.633, 6.467], [6.269, 4.508, 12.843], [7.237, 9.408, 6.962], [2.048, 0.665, 11.644], [10.286, 1.762, 10.011], [9.583, 4.179, 10.808], [3.229, 7.18, 5.394], [1.272, 0.677, 5.133], [3.305, 10.02, 13.649], [7.247, 3.241, 12.548], [6.086, 8.524, 9.205], [6.567, 1.534, 19.668], [9.258, 5.139, 20.086], [1.898, -0.245, 17.878], [10.464, 4.898, 23.698], [2.407, 4.904, 23.738], [7.975, 3.155, 21.93], [2.744, 1.48, 18.502], [1.259, -0.352, 23.318], [1.926, 7.42, 17.031], [10.501, 3.147, 21.741], [2.408, 8.397, 23.738], [4.488, 10.387, 18.461], [5.208, 4.91, 23.679], [3.154, 8.61, 18.246], [3.839, 8.402, 22.203], [10.69, 3.218, 19.464], [5.298, 3.099, 19.554], [7.06, -0.279, 18.026], [5.21, 1.409, 23.681], [1.624, 8.242, 19.616], [10.501, 6.649, 21.742], [5.25, 6.654, 21.721], [3.724, 6.898, 14.987], [4.119, 4.805, 20.083], [9.092, 4.905, 22.226], [10.066, 4.853, 15.832], [9.091, 1.405, 22.225], [1.259, 6.65, 23.32], [7.977, 6.657, 21.93], [6.5, -0.342, 23.313], [5.209, 8.407, 23.677], [5.576, 0.683, 16.803], [1.26, 3.149, 23.32], [2.721, -0.35, 21.92], [5.249, 3.153, 21.725], [7.445, 6.412, 16.988], [6.886, 2.282, 16.935], [4.489, 7.053, 17.853], [6.501, 3.156, 23.312], [1.343, 4.809, 19.596], [6.577, 5.067, 19.206], [7.649, 4.907, 23.742], [1.307, 1.532, 19.889], [2.723, 3.153, 21.923], [10.464, 8.406, 23.697], [8.107, 6.562, 18.996], [9.224, 3.271, 17.933], [2.411, 1.399, 23.737], [10.273, 8.396, 15.561], [6.501, 6.657, 23.31], [6.701, 7.923, 19.551], [4.052, 9.238, 16.348], [5.124, 6.462, 19.62], [10.749, 6.675, 16.295], [9.496, 0.687, 16.784], [3.84, 1.402, 22.206], [7.652, 1.409, 23.748], [7.973, -0.341, 21.931], [8.232, 1.436, 18.211], [7.649, 8.408, 23.743], [3.839, 4.904, 22.205], [5.928, 9.895, 19.73], [2.72, 6.652, 21.918], [9.091, 8.408, 22.224], [9.35, 8.135, 20.047], [4.786, 1.431, 15.074], [9.288, 1.361, 19.951], [5.248, -0.345, 21.724], [10.469, 1.399, 23.694], [10.499, -0.354, 21.738], [0.54, 6.577, 19.799], [3.755, 2.859, 14.208], [7.952, 4.26, 16.382], [10.765, -0.446, 19.525], [6.575, 9.862, 15.539], [9.94, 6.635, 18.083], [5.589, 7.662, 15.992], [3.91, 1.733, 20.163], [4.228, 8.421, 20.072], [0.78, 9.757, 13.508], [10.838, 2.792, 15.782], [-0.042, 7.789, 12.774], [5.564, 10.318, 13.488], [2.3, 8.732, 15.194], [7.812, 0.777, 13.488], [1.39, 2.754, 17.653], [8.747, -0.566, 15.113], [5.333, 4.121, 14.11], [1.858, 1.674, 14.242], [4.413, 2.472, 17.785], [1.312, 6.706, 14.247], [8.735, 2.872, 14.778]]}, "notes_on_the_results": {"known_limit": "Where our DFT code holds a lanthanide's 4f shell in the core, it uses pslibrary's PAW files with an added f projector. That projector was set by agreement with VASP, so a repeat in VASP isn't wholly independent. "}, "run_times": ["melt and quench of 2 cells with the learned potential PET-MAD, 64 runs (164 atoms): 2,441 to 5,552 s each on 4 vCPUs (AMD EPYC, Intel Xeon).", "r²SCAN relaxation in our DFT code, 128 runs (164 atoms): 108 to 2,228 s each on 16 vCPUs (AMD EPYC, Intel Xeon).", "HSE06 single point in our DFT code, 4 runs (164 atoms): 458 to 1,429 s each on 16 vCPUs (AMD EPYC, Intel Xeon)."]}